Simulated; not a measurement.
{"formula": "Y2CoNiSn4", "space_group": "Pm", "property": "electric field gradients and quadrupole couplings", "method": {"name": "r²SCAN", "program": "our DFT code", "known_error": "In our tests on 74 crystals, none a known magnet or with a U, 83 quadrupole couplings lay typically 10% from the measured ones, but small ones can be far off, and in four salts with nearly degenerate d orbitals Fe's Mössbauer splittings were mostly 1.6 to 3 times too large."}, "notes": ["The gradients are for atoms at rest. Vzz is the tensor's principal value of largest size. A coupling is the size of eQVzz/h, for the isotope's tabulated quadrupole moment Q (Stone, IAEA, INDC(NDS)-0833, 2021). A site's number counts its element's sites in the structure's order.", "Spin–orbit coupling is left out, which can move the gradients at and beside Sn. In our tests it moved some heavy elements' by next to nothing, and Bi's in Bi₂Se₃ by over half.", "The gradient at Ni is less sure than the known error says. In our repeats of gradients over 0.3 × 10²¹ V/m² that passed our other checks, our DFT code's and VASP's sizes differed by over a quarter at 17 of 48 sites of Ni and 12 of 44 of Ir, against 4% of all others.", "The gradients are those of the magnetic state, whose order, uneven filling of the orbitals or slight distortion can give a site a gradient or an asymmetry that the structure's symmetry forbids. Where it makes a site's atoms differ, the largest is given. An NQR line leaves out the hyperfine field of that order, which would split it.", "The remaining notes are on the crystal's structure and ground state.", "r²SCAN puts the magnetic metals Cr, Fe and Co too low in energy beside many of their compounds, so one that has been made can seem unstable, most of all where that element is among its competing phases."], "caution": "The crystal's structure or ground state is in some doubt; see the notes after the results.", "structure": {"cell": {"a": 4.401, "b": 4.35, "c": 9.321, "beta": 98.92}, "sites": [["Y", "1a", 0, 0, 0], ["Y", "1b", 0.3548, 0.5, 0.4653], ["Co", "1a", 0.8647, 0, 0.5835], ["Ni", "1b", 0.4816, 0.5, 0.8829], ["Sn", "1a", 0.4192, 0, 0.7344], ["Sn", "1a", 0.8297, 0, 0.3165], ["Sn", "1b", 0.5195, 0.5, 0.1478], ["Sn", "1b", 0.9297, 0.5, 0.735]], "relaxed_in": "r²SCAN", "starting_structure": "a calculated one from the Open Quantum Materials Database"}, "values": {"sites": {"Y1": {"Vzz_1e21_V_per_m2": 2.5, "asymmetry": 0.16}, "Y2": {"Vzz_1e21_V_per_m2": 3.06, "asymmetry": 0.0}, "Co": {"Vzz_1e21_V_per_m2": -1.53, "asymmetry": 0.15, "Vzz_axis": "towards a neighbouring Sn", "isotope": "59Co", "quadrupole_coupling_size_MHz": 15.6, "highest_NQR_line_MHz": 3.33}, "Ni": {"Vzz_1e21_V_per_m2": -1.14, "asymmetry": 0.27, "isotope": "61Ni", "quadrupole_coupling_size_MHz": 4.46, "highest_NQR_line_MHz": 2.26}, "Sn1": {"Vzz_1e21_V_per_m2": -12.9, "asymmetry": 0.03}, "Sn2": {"Vzz_1e21_V_per_m2": -21.9, "asymmetry": 0.07}, "Sn3": {"Vzz_1e21_V_per_m2": -20.2, "asymmetry": 0.11}, "Sn4": {"Vzz_1e21_V_per_m2": -13.3, "asymmetry": 0.3}}}, "ground_state": {"method": "r²SCAN", "program": "our DFT code", "energy_above_hull_meV_per_atom": 72, "magnetic_order": "antiferromagnetic"}, "notes_on_the_results": {"notes": ["By Löwdin's projections, Co's d orbitals hold 7.99 electrons, and dxy + dx²−y² − (dxz + dyz)/2 − dz² is −0.02, with z along the axis of Vzz. These counts move charge from anions to cations, so they compare only between sites with like neighbours, and to about 0.03 electron. A positive imbalance makes Vzz more positive, but uneven p orbitals, which aren't counted, often outweigh it.", "At Y1, Y2, Ni, Sn1, Sn2, Sn3 and Sn4, a coarser mesh of k-points may change the gradient by up to a quarter, or by 0.04 × 10²¹ V/m² where it is small.", "The remaining notes are on the crystal's structure and ground state.", "The crystal's relaxation began in space group Amm2 with 8 atoms in the primitive cell, and didn't keep that symmetry.", "Only some starts reach its moments, and DFT often gives such a metal moments that the real one lacks, so this one's may not be real."]}, "run_times": {"this_property": ["Our DFT code, r²SCAN single point with electric field gradients, 2 runs (16 atoms, spin-polarised): 80 s (252 k-points) and 2.5 min (605 k-points) on 16 vCPUs (AMD EPYC).", "Our DFT code, r²SCAN single point (16 atoms, 288 k-points, spin-polarised): 66 s on 16 vCPUs (AMD EPYC).", "Together these used 79 vCPU-minutes."]}}